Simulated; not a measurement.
{"formula": "RbTl2CdCl5", "space_group": "Immm", "property": "electric field gradients and quadrupole couplings", "method": {"name": "r²SCAN+rVV10", "program": "dft", "known_error": "In our tests on 74 crystals, 83 quadrupole couplings of various elements lay typically 10% from the measured ones, and within 25% four times in five, though small ones can be far off."}, "notes": ["The gradients are for atoms at rest. Vzz is the tensor's principal value of largest size. A coupling is the size of eQVzz/h, for the isotope's tabulated quadrupole moment Q (Stone, IAEA, INDC(NDS)-0833, 2021). A site's number counts its element's sites in the structure's order.", "Spin–orbit coupling is left out, which can move the gradients at and beside Tl. In our tests it moved some heavy elements' by next to nothing, and Bi's in Bi₂Se₃ by over half.", "We haven't compared a gradient at Tl with measurement, so the known error doesn't cover it.", "The remaining notes are on the crystal's structure and ground state.", "Without spin–orbit coupling, the gap in r²SCAN+rVV10 of a halide of Tl or Pb is typically about 10% too narrow.", "With spin–orbit coupling a gap in r²SCAN+rVV10 is usually too narrow, so it needn't be nearer the real one than the gap without."], "values": {"sites": {"Rb": {"Vzz_1e21_V_per_m2": 2.0, "asymmetry": 0.77, "isotope": "87Rb", "quadrupole_coupling_size_MHz": 6.46, "highest_NQR_line_MHz": 3.53}, "Tl": {"Vzz_1e21_V_per_m2": -7.47, "asymmetry": 0.27}, "Cd": {"Vzz_1e21_V_per_m2": 0.74, "asymmetry": 0.41}, "Cl1": {"Vzz_1e21_V_per_m2": 9.76, "asymmetry": 0.24, "Vzz_axis": "along a (towards a neighbouring Cd)", "isotope": "35Cl", "quadrupole_coupling_size_MHz": 19.3, "highest_NQR_line_MHz": 9.73}, "Cl2": {"Vzz_1e21_V_per_m2": 5.93, "asymmetry": 0.36, "Vzz_axis": "towards a neighbouring Cd", "isotope": "35Cl", "quadrupole_coupling_size_MHz": 11.7, "highest_NQR_line_MHz": 5.99}}}, "structure": {"cell": {"a": 5.047, "b": 7.292, "c": 15.129}, "sites": [["Rb", "2a", 0, 0, 0], ["Tl", "4j", 0.5, 0, 0.2928], ["Cd", "2c", 0.5, 0.5, 0], ["Cl", "2d", 0.5, 0, 0.5], ["Cl", "8l", 0, 0.2506, 0.3752]], "relaxed_in": "r²SCAN+rVV10", "starting_structure": "a calculated one from the Alexandria database"}, "ground_state": {"method": "r²SCAN+rVV10", "program": "dft", "energy_above_hull_meV_per_atom": 47, "magnetic_order": "none"}, "notes_on_the_results": {"notes": ["By Löwdin's projections, Cl1's p orbital along the axis of Vzz holds 1.82 electrons, and the two across it 1.90 each on average; Cl2's p orbital along the axis of Vzz holds 1.81 electrons, and the two across it 1.90 each on average. These counts move charge from anions to cations, so they compare only between sites with like neighbours, and to about 0.03 electron. In our tests an imbalance of under 0.2 electron followed the gradient poorly."]}, "run_times": {"this_property": ["r²SCAN+rVV10 single point with electric field gradients (9 atoms, 135 k-points): 27 s on 4 vCPUs (Intel Xeon).", "r²SCAN+rVV10 single point (9 atoms, 135 k-points): 33 s on 4 vCPUs (Intel Xeon).", "Together these used 4.0 vCPU-minutes."]}}